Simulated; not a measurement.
{"material": "Ta₂Si on AlN(0001)", "family": "contacts to nitride semiconductors", "design": {"semiconductor": "AlN", "face": "(0001)", "contact": "Ta2Si"}, "name": "Ta₂Si on AlN(0001)", "semiconductor": "AlN", "semiconductor_face": "(0001)", "contact": "Ta2Si", "contact_structure": "CuAl₂ type", "contact_space_group": "I4/mcm", "spin": "none, so any magnetic order is left out", "terminating_element": null, "segregated_element": null, "method": "Periodic cells of alternating semiconductor and contact, each with two interfaces and its own orientation of the contact, which takes the strain. The learned potential PET-MAD chose each cell's endings and arrangement. Our DFT code then relaxed all but the semiconductor's middle in r²SCAN (PAW, 480 eV). A barrier joins r²SCAN's Fermi level to the bulk's HSE06 band edges through the electrostatic potential in that middle, with spin–orbit coupling in the valence edge. It is the named face's, and the interface energy is the mean of that face's and the opposite one's. The interface energy is against the bulk semiconductor and the strained contact, whose strain energy is the learned potential's, at the chemical potentials given, which are in the middle of any range that is left free, and against the pure element for any added atoms. That with no reservoir has each cell at the potentials that favour it least, of those that the two crystals allow. A relaxation has settled once its forces are under 0.12 eV/Å and the next step promises under 0.03 eV, or once they are under 0.35 eV/Å and two steps have gained under 0.03 eV.", "check_against_measurements": {"summary": "This method failed its comparison with measurements on such contacts. Against published electron barriers of 13 contacts on GaN and AlN, it was 1.16 eV off (root mean square), though studies of n-type and p-type layers differ by more than that among themselves. Within one study, the difference between two contacts was 1.00 eV off, which is worse than the 0.42 eV of predicting none. AlGaN₂, BN, most compounds and interface energies are unchecked. That comparison came before the search was made to favour stoichiometric faces, and a rerun of most of its cases was still worse than predicting none. The calculated gaps of GaN and AlN are 3.15 and 5.61 eV, against a measured 3.43 (Liu et al., MRS Proceedings) and 6.02 (Physical Review B 82, 075208, 2010). So these values are this method's, and aren't known to be a real contact's.", "properties": {}}, "notes": ["on this polar face the barrier is rough, as the potential's slope in the semiconductor's middle is followed in a straight line to the face", "every interface is clean and at 0 K; the search lets the outer 3 to 4 Å of each crystal mix, which for a reactive metal can take up most or all of the contact, as that may be only 11 Å thick", "the search is short and can miss the lowest arrangement, and the barriers have no image lowering or band bending", "the k-mesh is shifted to leave out the zone's centre, so states at a band's very edge aren't sampled; a negative barrier means that the Fermi level lies in the band, and its size is rough", "VASP supplied the band edges' small steps from the k-mesh to the true extrema, and the spin–orbit shift", "in choosing the cells, any more or less N than a stoichiometric face has was priced at whichever end of the semiconductor's range of chemical potentials favours it least", "the search could add or remove outer atoms, so the element that meets the contact needn't be the one that usually ends this face"], "electron_barrier_eV": 2.06, "hole_barrier_eV": 3.54, "hse06_band_gap_eV": 5.61, "interface_energy_J_per_m2": 2.43, "interface_energy_with_no_reservoir_J_per_m2": 2.57, "values_are": "means over the cells", "cells_without_a_result": 0, "barrier_standard_error_eV": 0.19, "barrier_standard_error_is": "from the 0.27 eV by which such a contact's cells usually scatter", "chemical_potentials_against_the_elements_eV": {"Al": -1.63, "N": -1.63, "Ta": -0.46, "Si": -0.92}, "cells": [{"contact_face": "(110)", "contact_strains_percent": [6.9, 6.4], "area_angstrom2": 25.1, "formula": "Al27N27Si7Ta12", "electron_barrier_eV": 1.88, "hole_barrier_eV": 3.72, "interface_energy_J_per_m2": 2.02, "rough_electron_barrier_at_the_opposite_face_eV": 2.58, "k_mesh": [6, 6, 1], "largest_force_eV_per_angstrom": 0.031, "relaxation_settled": true, "thickest_mixed_layer_angstrom": 0.0, "contact_atoms": 19, "contact_atoms_over_3.6_angstrom_from_the_semiconductors": 12, "structure_from_the_learned_potential": {"lattice_angstrom": [[0.0, 5.38, 0.0], [-4.659, -2.69, 0.0], [-0.628, -2.738, 35.749]], "species": ["Ta", "Si", "Si", "Ta", "Ta", "Ta", "Si", "N", "N", "N", "Al", "Al", "Al", "N", "N", "N", "Al", "Al", "Al", "N", "N", "N", "Al", "Al", "Al", "N", "N", "N", "Al", "Al", "Al", "N", "N", "N", "Al", "Al", "Al", "N", "N", "N", "Al", "Al", "Al", "N", "N", "N", "Al", "Al", "Al", "N", "N", "N", "Al", "Al", "Al", "N", "N", "N", "Al", "Al", "Al", "Ta", "Si", "Si", "Ta", "Ta", "Ta", "Ta", "Si", "Si", "Ta", "Ta", "Ta"], "cartesian_positions_angstrom": [[-0.954, -0.019, -15.35], [-3.251, 1.418, -14.607], [-3.248, -1.46, -14.6], [-0.726, 2.665, -14.025], [-4.523, 2.662, -12.47], [-2.743, -0.01, -12.435], [-1.939, 2.719, -11.882], [-4.66, 2.687, -10.332], [-3.085, -0.006, -10.324], [-1.558, 2.688, -10.144], [-4.628, -0.91, -9.687], [-1.541, -0.868, -9.648], [-3.14, 1.764, -9.651], [-4.648, -0.902, -7.801], [-1.55, -0.886, -7.778], [-3.119, 1.784, -7.779], [-1.551, 2.686, -7.184], [-3.108, -0.004, -7.156], [0.001, 0.003, -7.155], [-3.107, -0.002, -5.276], [-0.0, 0.002, -5.276], [-1.552, 2.687, -5.294], [-0.002, 1.794, -4.669], [-1.553, 4.479, -4.672], [-3.104, 1.794, -4.672], [0.0, 1.793, -2.781], [-1.553, 4.483, -2.781], [-3.106, 1.793, -2.781], [-3.106, 0.0, -2.193], [0.0, 0.0, -2.193], [-1.553, 2.69, -2.193], [-3.106, 0.0, -0.294], [0.0, 0.0, -0.294], [-1.553, 2.69, -0.294], [0.0, 1.793, 0.294], [-1.553, 4.483, 0.294], [-3.106, 1.793, 0.294], [0.0, 1.793, 2.193], [-1.553, 4.483, 2.193], [-3.106, 1.793, 2.193], [-3.106, 0.0, 2.781], [0.0, 0.0, 2.781], [-1.553, 2.69, 2.781], [-3.107, 0.002, 4.698], [0.001, 0.001, 4.698], [-1.553, 2.687, 4.683], [-0.006, 1.798, 5.261], [-1.553, 4.475, 5.252], [-3.1, 1.798, 5.261], [-1.553, 4.466, 7.165], [-3.092, 1.803, 7.188], [-0.013, 1.803, 7.188], [-3.096, -0.003, 7.708], [-0.01, -0.003, 7.708], [-1.553, 2.7, 7.771], [-3.085, -0.007, 9.606], [-0.021, -0.007, 9.605], [-1.554, 2.705, 9.802], [-4.592, -0.929, 10.191], [-3.174, 1.762, 10.191], [-1.554, -0.802, 10.348], [-1.551, 2.587, 12.365], [-3.892, -1.399, 12.679], [-3.871, 1.29, 12.681], [-1.552, -0.089, 13.486], [-0.048, 2.625, 14.806], [-3.054, 2.627, 14.808], [-1.562, -0.074, 16.229], [-3.886, 1.282, 16.931], [-3.89, -1.417, 16.933], [-1.553, 2.622, 17.619], [-2.992, -0.068, 19.018], [-0.062, 5.307, 19.07]]}, "structure_relaxed_in_r2scan": {"lattice_angstrom": [[0.0, 5.38, 0.0], [-4.659, -2.69, 0.0], [-0.581, -2.746, 35.715]], "species": ["Ta", "Si", "Si", "Ta", "Ta", "Ta", "Si", "N", "N", "N", "Al", "Al", "Al", "N", "N", "N", "Al", "Al", "Al", "N", "N", "N", "Al", "Al", "Al", "N", "N", "N", "Al", "Al", "Al", "N", "N", "N", "Al", "Al", "Al", "N", "N", "N", "Al", "Al", "Al", "N", "N", "N", "Al", "Al", "Al", "N", "N", "N", "Al", "Al", "Al", "N", "N", "N", "Al", "Al", "Al", "Ta", "Si", "Si", "Ta", "Ta", "Ta", "Ta", "Si", "Si", "Ta", "Ta", "Ta"], "cartesian_positions_angstrom": [[-1.024, -0.039, -15.311], [-3.297, 1.387, -14.611], [-3.296, -1.453, -14.586], [-0.814, 2.644, -14.014], [-4.509, 2.626, -12.483], [-2.783, 0.004, -12.427], [-1.945, 2.762, -11.83], [-4.66, 2.686, -10.283], [-3.082, -0.002, -10.285], [-1.56, 2.695, -10.102], [-4.622, -0.915, -9.693], [-1.54, -0.856, -9.645], [-3.147, 1.767, -9.652], [-4.646, -0.901, -7.774], [-1.55, -0.884, -7.746], [-3.118, 1.784, -7.749], [-1.55, 2.687, -7.193], [-3.108, -0.002, -7.16], [0.002, 0.005, -7.162], [-3.106, -0.002, -5.262], [0.002, 0.003, -5.262], [-1.551, 2.689, -5.279], [-0.002, 1.795, -4.681], [-1.552, 4.481, -4.685], [-3.103, 1.794, -4.685], [0.0, 1.793, -2.781], [-1.553, 4.483, -2.781], [-3.106, 1.793, -2.781], [-3.106, 0.0, -2.193], [0.0, 0.0, -2.193], [-1.553, 2.69, -2.193], [-3.106, 0.0, -0.294], [0.0, 0.0, -0.294], [-1.553, 2.69, -0.294], [0.0, 1.793, 0.294], [-1.553, 4.483, 0.294], [-3.106, 1.793, 0.294], [0.0, 1.793, 2.193], [-1.553, 4.483, 2.193], [-3.106, 1.793, 2.193], [-3.106, 0.0, 2.781], [0.0, 0.0, 2.781], [-1.553, 2.69, 2.781], [-3.106, 0.002, 4.689], [0.001, 0.002, 4.689], [-1.553, 2.689, 4.673], [-0.007, 1.799, 5.271], [-1.553, 4.474, 5.263], [-3.098, 1.799, 5.271], [-1.553, 4.465, 7.16], [-3.091, 1.805, 7.178], [-0.015, 1.805, 7.178], [-3.096, -0.002, 7.73], [-0.009, -0.002, 7.73], [-1.553, 2.7, 7.812], [-3.087, -0.0, 9.6], [-0.018, 0.0, 9.6], [-1.553, 2.698, 9.801], [-4.578, -0.931, 10.227], [-3.186, 1.759, 10.226], [-1.552, -0.786, 10.363], [-1.556, 2.612, 12.304], [-3.891, -1.411, 12.68], [-3.874, 1.274, 12.68], [-1.553, -0.101, 13.467], [-0.045, 2.603, 14.823], [-3.08, 2.593, 14.823], [-1.58, -0.087, 16.24], [-3.9, 1.263, 16.92], [-3.908, -1.436, 16.925], [-1.577, 2.604, 17.594], [-3.005, -0.079, 18.982], [-0.03, 5.278, 19.038]]}}, {"contact_face": "(100)", "contact_strains_percent": [6.4, 0.8], "area_angstrom2": 33.4, "formula": "Al36N36Si8Ta16", "electron_barrier_eV": 2.24, "hole_barrier_eV": 3.36, "interface_energy_J_per_m2": 2.83, "rough_electron_barrier_at_the_opposite_face_eV": 2.01, "k_mesh": [6, 4, 1], "largest_force_eV_per_angstrom": 0.044, "relaxation_settled": true, "thickest_mixed_layer_angstrom": 0.0, "contact_atoms": 24, "contact_atoms_over_3.6_angstrom_from_the_semiconductors": 16, "structure_from_the_learned_potential": {"lattice_angstrom": [[0.0, 5.38, 0.0], [-6.212, 0.0, 0.0], [-1.558, 0.877, 34.832]], "species": ["Si", "Si", "Ta", "Ta", "Ta", "Ta", "Si", "Si", "N", "N", "N", "N", "Al", "Al", "Al", "Al", "N", "N", "N", "N", "Al", "Al", "Al", "Al", "N", "N", "N", "N", "Al", "Al", "Al", "Al", "N", "N", "N", "N", "Al", "Al", "Al", "Al", "N", "N", "N", "N", "Al", "Al", "Al", "Al", "N", "N", "N", "N", "Al", "Al", "Al", "Al", "N", "N", "N", "N", "Al", "Al", "Al", "Al", "N", "N", "N", "N", "Al", "Al", "Al", "Al", "N", "N", "N", "N", "Al", "Al", "Al", "Al", "Ta", "Ta", "Ta", "Ta", "Si", "Si", "Ta", "Ta", "Ta", "Ta", "Si", "Si", "Ta", "Ta", "Ta", "Ta"], "cartesian_positions_angstrom": [[-0.837, 0.513, -14.69], [-0.706, 3.202, -14.69], [-2.825, 4.432, -13.802], [-4.931, 1.742, -13.8], [-1.726, 2.058, -12.594], [-6.036, 4.747, -12.588], [-3.622, 0.372, -11.877], [-4.139, 3.07, -11.876], [-0.029, 5.312, -10.413], [-1.524, 2.623, -10.413], [-4.568, 2.742, -10.15], [-3.196, 0.052, -10.148], [-6.19, 1.749, -9.768], [-1.576, 4.439, -9.767], [-3.027, 1.826, -9.566], [-4.738, 4.516, -9.566], [-6.204, 1.78, -7.856], [-1.561, 4.47, -7.856], [-3.082, 1.8, -7.726], [-4.683, 4.49, -7.726], [-0.03, 0.006, -7.17], [-1.524, 2.696, -7.17], [-3.101, 5.37, -7.163], [-4.665, 2.68, -7.163], [-3.101, 5.373, -5.28], [-4.664, 2.683, -5.281], [-0.013, 0.004, -5.286], [-1.54, 2.694, -5.286], [-4.663, 4.482, -4.679], [0.001, 1.792, -4.664], [-1.554, 4.482, -4.664], [-3.103, 1.792, -4.679], [-4.659, 4.483, -2.781], [0.0, 1.793, -2.781], [-1.553, 4.483, -2.781], [-3.106, 1.793, -2.781], [-3.106, 5.38, -2.193], [-4.659, 2.69, -2.193], [0.0, 0.0, -2.193], [-1.553, 2.69, -2.193], [-3.106, 5.38, -0.294], [-4.659, 2.69, -0.294], [0.0, 0.0, -0.294], [-1.553, 2.69, -0.294], [-4.659, 4.483, 0.294], [0.0, 1.793, 0.294], [-1.553, 4.483, 0.294], [-3.106, 1.793, 0.294], [-4.659, 4.483, 2.193], [0.0, 1.793, 2.193], [-1.553, 4.483, 2.193], [-3.106, 1.793, 2.193], [-3.106, 5.38, 2.781], [-4.659, 2.69, 2.781], [0.0, 0.0, 2.781], [-1.553, 2.69, 2.781], [-3.102, 5.384, 4.688], [-4.652, 2.686, 4.697], [-0.007, -0.004, 4.697], [-1.557, 2.694, 4.688], [-4.653, 4.488, 5.245], [-0.006, 1.798, 5.245], [-1.564, 4.479, 5.272], [-3.095, 1.789, 5.272], [-4.65, 4.494, 7.15], [-0.008, 1.804, 7.15], [-1.574, 4.475, 7.213], [-3.084, 1.785, 7.213], [-6.207, 0.008, 7.678], [-4.662, 2.698, 7.679], [-3.129, 5.375, 7.783], [-1.529, 2.685, 7.783], [-6.203, 0.006, 9.558], [-4.668, 2.697, 9.559], [-1.492, 2.696, 9.785], [-3.168, 0.007, 9.785], [-1.501, 4.568, 10.222], [-3.16, 1.878, 10.224], [-6.067, 1.707, 10.304], [-4.805, 4.398, 10.305], [-1.428, 2.715, 12.221], [-3.232, 0.026, 12.222], [-0.207, 0.029, 12.928], [-4.443, 2.72, 12.931], [-2.324, 1.364, 14.186], [-2.328, 4.054, 14.187], [-0.188, 2.713, 14.997], [-4.464, 0.022, 14.995], [-3.368, 2.713, 16.181], [-1.288, 0.024, 16.183], [-5.438, 4.055, 17.095], [-5.429, 1.365, 17.095], [-1.329, 2.703, 18.079], [-3.326, 0.013, 18.08], [-0.228, 0.03, 19.156], [-4.43, 2.721, 19.158]]}, "structure_relaxed_in_r2scan": {"lattice_angstrom": [[0.0, 5.38, 0.0], [-6.212, 0.0, 0.0], [-1.553, 0.87, 34.793]], "species": ["Si", "Si", "Ta", "Ta", "Ta", "Ta", "Si", "Si", "N", "N", "N", "N", "Al", "Al", "Al", "Al", "N", "N", "N", "N", "Al", "Al", "Al", "Al", "N", "N", "N", "N", "Al", "Al", "Al", "Al", "N", "N", "N", "N", "Al", "Al", "Al", "Al", "N", "N", "N", "N", "Al", "Al", "Al", "Al", "N", "N", "N", "N", "Al", "Al", "Al", "Al", "N", "N", "N", "N", "Al", "Al", "Al", "Al", "N", "N", "N", "N", "Al", "Al", "Al", "Al", "N", "N", "N", "N", "Al", "Al", "Al", "Al", "Ta", "Ta", "Ta", "Ta", "Si", "Si", "Ta", "Ta", "Ta", "Ta", "Si", "Si", "Ta", "Ta", "Ta", "Ta"], "cartesian_positions_angstrom": [[-0.836, 0.536, -14.689], [-0.714, 3.225, -14.689], [-2.803, 4.461, -13.808], [-4.959, 1.771, -13.807], [-1.707, 2.114, -12.581], [-6.056, 4.804, -12.582], [-3.572, 0.365, -11.868], [-4.193, 3.057, -11.868], [-0.023, 5.32, -10.356], [-1.53, 2.63, -10.356], [-4.565, 2.745, -10.125], [-3.199, 0.056, -10.125], [-6.188, 1.756, -9.778], [-1.576, 4.446, -9.778], [-3.027, 1.827, -9.566], [-4.737, 4.517, -9.566], [-6.201, 1.782, -7.824], [-1.564, 4.472, -7.824], [-3.082, 1.8, -7.701], [-4.683, 4.489, -7.701], [-0.031, 0.008, -7.176], [-1.522, 2.698, -7.176], [-3.101, 5.37, -7.167], [-4.664, 2.68, -7.167], [-3.102, 5.374, -5.268], [-4.662, 2.684, -5.268], [-0.013, 0.006, -5.275], [-1.54, 2.696, -5.275], [-4.664, 4.483, -4.688], [0.001, 1.793, -4.673], [-1.554, 4.483, -4.673], [-3.1, 1.793, -4.688], [-4.659, 4.483, -2.781], [0.0, 1.793, -2.781], [-1.553, 4.483, -2.781], [-3.106, 1.793, -2.781], [-3.106, 5.38, -2.193], [-4.659, 2.69, -2.193], [0.0, 0.0, -2.193], [-1.553, 2.69, -2.193], [-3.106, 5.38, -0.294], [-4.659, 2.69, -0.294], [0.0, 0.0, -0.294], [-1.553, 2.69, -0.294], [-4.659, 4.483, 0.294], [0.0, 1.793, 0.294], [-1.553, 4.483, 0.294], [-3.106, 1.793, 0.294], [-4.659, 4.483, 2.193], [0.0, 1.793, 2.193], [-1.553, 4.483, 2.193], [-3.106, 1.793, 2.193], [-3.106, 5.38, 2.781], [-4.659, 2.69, 2.781], [0.0, 0.0, 2.781], [-1.553, 2.69, 2.781], [-3.101, 5.384, 4.677], [-4.652, 2.686, 4.684], [-0.007, -0.004, 4.684], [-1.558, 2.694, 4.677], [-4.652, 4.487, 5.257], [-0.007, 1.797, 5.257], [-1.564, 4.478, 5.287], [-3.095, 1.788, 5.287], [-4.648, 4.49, 7.142], [-0.01, 1.8, 7.142], [-1.573, 4.473, 7.203], [-3.086, 1.784, 7.203], [-6.204, 0.005, 7.71], [-4.667, 2.695, 7.71], [-3.129, 5.372, 7.816], [-1.53, 2.682, 7.816], [-6.187, -0.002, 9.56], [-4.684, 2.688, 9.561], [-1.499, 2.698, 9.766], [-3.159, 0.008, 9.766], [-1.492, 4.573, 10.238], [-3.166, 1.884, 10.238], [-6.071, 1.69, 10.342], [-4.8, 4.38, 10.342], [-1.458, 2.72, 12.225], [-3.2, 0.03, 12.225], [-0.239, 0.039, 12.998], [-4.416, 2.728, 13.001], [-2.328, 1.373, 14.2], [-2.327, 4.065, 14.2], [-0.221, 2.72, 14.992], [-4.436, 0.03, 14.991], [-3.382, 2.719, 16.163], [-1.274, 0.029, 16.164], [-5.434, 4.066, 17.084], [-5.434, 1.377, 17.084], [-1.302, 2.723, 18.082], [-3.354, 0.033, 18.081], [-0.254, 0.051, 19.119], [-4.402, 2.741, 19.119]]}}], "notes_on_the_results": {"notes": ["the search could add or remove atoms at the chemical potentials given, as if from a reservoir, and the interface energy includes what that gained; had the two crystals been their only source, with pure elements left over, the same cells would give 2.57 J/m², or less if those elements reacted in turn"]}, "run_times": ["structure search with the learned potential PET-MAD, 4 runs (73 to 176 atoms): 558 to 1,122 s each on 16 vCPUs (AMD EPYC).", "r²SCAN relaxation in our DFT code, 2 runs (73 to 96 atoms): 83 to 92 s each on 16 vCPUs (AMD EPYC).", "r²SCAN single point in our DFT code (73 atoms): 99 s on 16 vCPUs (AMD EPYC).", "r²SCAN single point in our DFT code (96 atoms): 48 s on 16 vCPUs (AMD EPYC)."]}